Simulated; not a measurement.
{"formula": "Ca2Mn3O8", "space_group": "C2/m", "property": "orbital make-up of the electronic states", "method": {"name": "r²SCAN+U (U = 1.7 eV on Mn), with Löwdin's projections of the states", "program": "our DFT code", "known_error": "In our tests on eleven compounds of Cr to Ni, VASP's U, which acts on other orbitals than our DFT code's, gave the d states 1 to 9 points more of the valence edge, in one made the lowest empty state another band's, and moved the d states' centre up by up to 0.4 eV and the anion's p down by up to 0.6 in the five where those were compared, while another choice of orbitals often changes a share by 10 to 60% of itself."}, "notes": ["Our DFT code projects the states on free atoms' orbitals, made orthogonal by Löwdin's method, and our own script averages over energy, so counts and shares are approximate.", "A shell's centre is the mean energy of the middle 80% of its filled states, over all its element's atoms, and its marks are the means around their 10% and 90% points. Its count includes its share of the bonds, so a formally empty shell has one too.", "What a shell has below the lowest energy that is counted, as in the 2s bands of N, O and F, is left out, so its count can be short.", "Energies are from the valence-band top, and states are counted down to −12 eV. A shell may have gaps between its marks, so its centre is a mean and needn't be a level. Weight in a distant band can pull a mark far out, and the centre too.", "The U lowers the filled states of the shell that it acts on and raises the empty ones, so these figures depend on its size.", "The shares of the highest filled and the lowest empty state are means over any states that are degenerate with them. Those within 0.3 eV can differ, since a flatter band nearby can outweigh that state.", "The rest of the states lies in shells that aren't named, such as most elements' outer s, or in no orbital, as between the atoms. Most metals' empty p shells aren't projected on, so their neighbours' counts and shares take in part of that weight.", "The empty d shell of Ca is projected on for the shares, and not for the counts.", "The d shell of Ca is wide enough to take in part of the neighbours' states, so its weight in the filled states can be too high.", "The remaining notes are on the crystal's structure and ground state.", "In our tests on oxides, the gap in r²SCAN with a U missed measured ones by 0.5 eV on average, and was about as often too wide as too narrow.", "r²SCAN+U can choose the wrong magnetic order, or give one to a crystal that really has none."], "caution": "The crystal's structure or ground state is in some doubt; see the notes after the results.", "structure": {"cell": {"a": 11.021, "b": 5.841, "c": 4.947, "beta": 109.66}, "sites": [["Ca", "4i", 0.2759, 0, 0.8347], ["Mn", "2a", 0, 0, 0], ["Mn", "4h", 0, 0.2588, 0.5], ["O", "4i", 0.0964, 0, 0.4024], ["O", "4i", 0.3973, 0, 0.5419], ["O", "8j", 0.1004, 0.2223, 0.8913]], "relaxed_in": "r²SCAN+U (U = 1.7 eV on Mn)", "starting_structure": "a measured one from the Crystallography Open Database"}, "values": {"filled_shells": {"Mn 3d": {"electrons_per_atom": 4.8, "centre_eV": -3.87, "lower_mark_eV": -5.8, "upper_mark_eV": -1.3}, "O 2p": {"electrons_per_atom": 5.0, "centre_eV": -2.65, "lower_mark_eV": -5.0, "upper_mark_eV": -0.7}}, "shares_within_0.3_eV_of_the_valence_band_top_percent": {"O 2p": 78, "Mn 3d": 18, "Ca 3d": 2, "the rest": 2}, "shares_within_0.3_eV_of_the_conduction_band_bottom_percent": {"Mn 3d": 53, "O 2p": 34, "Ca 3d": 4, "the rest": 8}, "shares_of_the_highest_filled_state_percent": {"O 2p": 75, "Mn 3d": 21, "Ca 3d": 2, "the rest": 2}, "shares_of_the_lowest_empty_state_percent": {"Mn 3d": 54, "O 2p": 31, "Ca 3d": 5, "the rest": 9}, "other_spins_edge_below_the_valence_band_top_eV": 0.33, "other_spins_edge_above_the_conduction_band_bottom_eV": 0.67, "top_and_bottom_have_opposite_spins": false}, "ground_state": {"method": "r²SCAN+U", "program": "our DFT code", "energy_above_hull_meV_per_atom": 0, "magnetic_order": "ferromagnetic", "kind_of_order_is_decided_in_this_method": false}, "notes_on_the_results": {"notes": ["The remaining notes are on the crystal's structure and ground state.", "The magnetic order is undecided, since the lowest states are too close to rank with confidence.", "The gap depends on the order: in r²SCAN+U and on the same k-points, another state, with opposed spins and no net moment, has a gap that is 0.08 eV wider."]}, "run_times": {"this_property": ["Our DFT code, r²SCAN+U single point with density of states, 2 runs (13 atoms, 150 k-points, 1,452-point k-mesh for the density of states, spin-polarised): 28 to 66 s each on 16 vCPUs.", "Of these, the runs added for the analysis of the shells used 18 vCPU-minutes.", "Of these, the runs added for the analysis of the band edges used 7.5 vCPU-minutes."]}}